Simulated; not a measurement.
{"formula": "Zr3NbRu2", "space_group": "P4/mmm", "property": "Bader charges", "method": {"name": "r²SCAN, with Bader's analysis of the density", "program": "our DFT code", "known_error": "In our tests on over 100 crystals, our DFT code's and VASP's mean charges of an element differed by 0.01 e in the median, and by about 0.3 e at most, in perchlorates, where our DFT code's match a calculation with all the electrons."}, "notes": ["Sites are numbered by element in the order of the structure's list, and are given only where an element's atoms differ by 0.05 e or more.", "A Bader charge is not an oxidation state: in a salt it's usually smaller, and in an alloy it also counts how the atoms share the space.", "Our own script averages the atoms' charges, and gives any maximum of the density on a bond between two like atoms of a non-metal or metalloid to those atoms.", "Electrons between the atoms, as in an electride, count as an atom's unless the density has a maximum there."], "structure": {"cell": {"a": 3.265, "c": 10.307}, "sites": [["Zr", "1a", 0, 0, 0], ["Zr", "2g", 0, 0, 0.3162], ["Nb", "1d", 0.5, 0.5, 0.5], ["Ru", "2h", 0.5, 0.5, 0.1574]], "relaxed_in": "r²SCAN", "starting_structure": "a calculated one from the Alexandria database"}, "values": {"mean_charges_e": {"Zr": 1.29, "Nb": -0.67, "Ru": -1.6}, "charges_of_unlike_sites_e": {"Zr1": 1.55, "Zr2": 1.16}, "mean_basin_volumes_Å3": {"Zr": 14.3, "Nb": 22.7, "Ru": 22.1}}, "ground_state": {"method": "r²SCAN", "program": "our DFT code", "energy_above_hull_meV_per_atom": 48, "magnetic_order": "none"}, "run_times": {"this_property": ["Our DFT code, r²SCAN single point with Bader charges (6 atoms, 768 k-points): 10 s on 4 vCPUs (AMD EPYC)."]}}